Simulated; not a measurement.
{"formula": "MgHf3Co8", "space_group": "P3m1", "property": "magnetic moments under pressure", "method": {"name": "r²SCAN, from cells of slightly less and more volume with the shape and atoms relaxed, at 0 K", "program": "dft", "known_error": "In our tests of r²SCAN on three strongly magnetic metals, the net moment's fall with pressure was within 12% of the measured one in two of them, but three times too small in YFe₂, and in 29 crystals whose d ln m/d ln V was 1 or more, another meta-GGA found no magnetic order in half, and typically differed by a factor of two in the rest."}, "notes": ["The values leave out spin–orbit coupling.", "The remaining notes are on the crystal's structure and ground state.", "r²SCAN puts the magnetic metals Cr, Fe and Co too low in energy beside many of their compounds, so one that has been made can seem unstable, most of all where that element is among its competing phases.", "r²SCAN can give a metal moments that are too large, or that the real one lacks, and can choose the wrong order."], "caution": "Some of these results are doubtful; see the notes after them.", "values": {"log_moment_slope_with_log_volume": 1.38, "hydrostatic_bulk_modulus_GPa": 158}, "structure": {"cell": {"a": 4.831, "c": 8.012}, "sites": [["Mg", "1a", 0, 0, 0], ["Hf", "1a", 0, 0, 0.3673], ["Hf", "1b", "1/3", "2/3", 0.508], ["Hf", "1b", "1/3", "2/3", 0.8858], ["Co", "1c", "2/3", "1/3", 0.4458], ["Co", "1c", "2/3", "1/3", 0.941], ["Co", "3d", 0.4987, 0.5013, 0.1928], ["Co", "3d", 0.8355, 0.1645, 0.6911]], "relaxed_in": "r²SCAN", "starting_structure": "a calculated one from the Alexandria database"}, "ground_state": {"method": "r²SCAN", "program": "dft", "energy_above_hull_meV_per_atom": 26, "magnetic_order": "ferromagnetic"}, "notes_on_the_results": {"notes": ["With 2% less and more volume (steps of 0.02 in ln V), and the shape and atoms relaxed, in the same magnetic order, the pressure changes by +3.29 and −3.02 GPa, which is a bulk modulus of 158 GPa. Each 1% of volume changes a by 0.31% and c by 0.38%.", "The integral of the spin density's size, which is 1.29 μB per atom, changes by −2.88% when squeezed and by +2.64% when stretched, so d ln m/d ln V is 1.38. The net moment changes by −0.316 and +0.280 μB per formula unit.", "Its elastic constants didn't settle whether the structure is mechanically stable, and these results are for it with its symmetry kept."]}, "run_times": {"this_property": ["r²SCAN relaxation in a fixed cell, 5 runs (12 atoms, 600 k-points, spin-polarised, 3 steps): 49 to 77 s each on 16 vCPUs, summing to 5.2 min."]}}